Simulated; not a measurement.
{"film": "amorphous In–Sn–Zn oxide (In:Sn:Zn = 3:1:2)", "defect": "one added H", "series": "Added H atoms in amorphous In–Sn–Zn oxide (In:Sn:Zn = 3:1:2), from site to site", "method": "Plane-wave PAW DFT in our DFT code, at the one k-point (¼, ¼, ¼) and at the film's own fixed lattice. r²SCAN found the structures, with the middle of a smooth cutoff at 330 eV in the searches and then at 540 eV. HSE06, DD-PBE0 and HISS are single points at those structures, at 510 eV. DD-PBE0 has 1/ε∞ = 0.251 of exact exchange, by the film's calculated ε∞, and HISS is a double range-separated hybrid. An even number of electrons was relaxed without spin, and then tested for a lower magnetic state in r²SCAN, but in the hybrids only at saddles with a narrow gap. \"HSE06, relaxed\" is no single point, but has each structure converged again in HSE06. At each charge DFT relaxed starting structures about the site, and for a full shell that stayed there a learned potential proposed more. The lowest form at the site was taken, which needn't be the lowest in the cell. Where hops were searched, it then settled, step by step, into any lower minimum that it reaches with its electrons kept, either over less than 0.2 eV or, if that minimum is no hop away, by a way no higher than its lowest hop. Values are for the settled form unless they say otherwise. H was searched throughout one sphere, of radius 3.5 Å about an O, so its forms lie at different places. At +1 it's a hydroxyl. At −1 it was searched as H⁻ on metal, and separately as a hydroxyl beside two electrons that metals trap within 4.2 Å of the H, and a level takes the lower of those in each method unless it says otherwise. That second search mostly began by drawing two metals together as the O between them made way, or by making room for a lone pair on any Sn, Sb or Ge. It had no learned potential, hops or settling, so how fast its form arises is unknown, and charge 0 wasn't started from it. A hop moves an O or H by over 1.5 Å to another site, or changes what an H is bonded to. It keeps any trapped electrons at every minimum and saddle on its way, and in r²SCAN has a barrier back of at least 0.15 eV. Its barrier is r²SCAN's highest saddle over the start, with no zero-point energy or correction for images. Where it has several, those within 0.1 eV of that one were tested too, and some lower ones, as where its prefactor is large. Its rate adds the waiting time over any of them that lengthens the wait by a quarter or more in some method. An untested one may still be the slowest. A rate is along that one way, and counts no time in any minimum but the start. A hop's end may fall further. A single hop may be undone, so these aren't the activation energies of diffusion. Climbing-image nudged elastic bands (NEBs) ran towards the likeliest neighbouring minima. A saddle was sought at each hump, and any that converged was relaxed down both sides, until saddles, or NEBs with no hump, joined the two ends, or a few rounds had run. The lowest hops found are given, with each sort of end in turn. Rates are from harmonic transition-state theory with quantum modes and no thermal expansion, times Skodje and Truhlar's tunnelling factor for a parabolic barrier. A prefactor is one saddle's rate divided by exp(−barrier/kT), so it includes the zero-point energy, which the barrier leaves out. Every method's rate has r²SCAN's prefactor, in which any other mode within 15 cm⁻¹ of zero counts as 15. The modes are the whole cell's, at the lower cutoff. Structures and charges are r²SCAN's. A metal counts as bonded to O and to H within 2.65 and 2.45 Å for In, 2.6 and 2.35 Å for Sn and 2.5 and 2.25 Å for Zn. A bond to O is broken or made if it passes that by 0.15 Å on both sides. Coordinates are in Å from the O, the vacant site, the H or the middle of two H.", "film's_making": "The film is modelled by 6 cubic and periodic cells of 145 atoms, with no surface and no hydrogen of their own. They're fully oxidised (In at +3, Sn at +4, Zn at +2), so no cation dopes them, and they have no carriers. A learned potential cooled each from a melt, at 30 K/ps from 1,900 to 700 K, at no pressure. Its cations began mixed at random, and cells so small can't show whether they would separate. r²SCAN relaxed the cells to zero pressure, though a cube keeps a shear stress, mostly of 1 to 2 GPa, and aged them: it put a vacancy (neutral, and +2) or a proton at each O, or a hydride beside each metal atom, relaxed, undid that and relaxed again, and kept forms that were over 0.04 eV lower with no O–O or metal–metal bond. A wider search can still find lower ones. A sputtered or ALD film isn't made so, and its structure may differ.", "known_errors": "A random sample of defects was repeated, across some tens of amorphous oxides of In or Sn with various other cations. At the same structures, 55 r²SCAN barriers differed in VASP by 0.04 eV (root mean square; 5% of their mean). Against the RPA at the same structures, 227 barriers differed by 14% of their mean in r²SCAN, 8% in HSE06, 7% in DD-PBE0 and 18% in HISS (root mean squares). On average r²SCAN's were 7% lower, and HISS's 7% higher. The following tests are of the same methods in amorphous In–Ga–Zn oxides, and not in this film. At 34 sites r²SCAN's search was repeated with twice the effort and another seed. Of their 50 lowest barriers, 37 stayed within 0.05 eV. The rest moved by a median of 24%, and three several-fold, mostly as the defect began in another form. At the full cutoff and with opposite finite differences, 12 hops' r²SCAN prefactors moved by 0.08 of a decade (root mean square; 20%), but the harmonic approximation itself wasn't tested. Converged again in cells eight times as large, in r²SCAN at the lower cutoff, 61 barriers moved by 0.10 eV (root mean square; 12% of their mean), and most where the defect rearranges the film widely. Nine more had saddles whose filled level lay over r²SCAN's conduction edge or within 0.3 eV of it, and at least four of those ionised. Even with their electrons kept at the defect, the nine fell by 25% on average (17% in HSE06 at those structures), and two by over 75%. ", "lab_check": "Nothing that this method gives for defects in this film has been checked against measurements. Against six measured amorphous oxides with Sn or Mg, HSE06's gaps were on average 31% too narrow, and HISS's and DD-PBE0's 12 and 15% off (root mean squares). What follows is of the same method in oxides of In, Ga and Zn alone. We found no measurement of single hops in a film, or of H⁻'s, so only H⁺'s long-range diffusion was tested. For H⁺ in crystalline In₂O₃, HSE06's diffusivity at 450 °C was 6 times the measured one, within our bar of 30 times, but its activation energy was 44% (0.21 eV) too high, which misses our bar of 25%. In amorphous InGaZnO₄, HSE06's diffusivity (a geometric mean of eight cells) was off from four measured ones by a factor of 12 (from the logarithms' root mean square), within the bar of 30, being about 12 times too low at 100 °C and 19 times too high at 400. Its activation energy was 54% (0.44 eV) over the slope through those four, which misses the bar of 25%, and the other methods' were 46 to 68% over. The search was widened after the first comparison, in which HSE06 had a factor of 14 and 61%. The four are from one study, by way of a later paper's figure, of films rich in H whose ratio we took to be 1:1:1, and don't lie on one line: deuterium's slope up to 200 °C is 0.89 eV, and H's from 300 °C is 1.29. In crystalline ZnO, where we set no bar as measured slopes disagree, HSE06's diffusivity at 300 °C was about 85 times two measured ones, which traps may lower. Models of films' anneals and transistors' drift that were built on like calculations have missed their tests against measurements.", "cell": {"atoms": "In30 Sn10 Zn20 O85", "side_Å": 12.29, "film's_density_g/cm³": 6.55}, "site": "cell 2, site 132, an O that was chosen at random, apart from its cell's others", "charges": [{"charge": "+1", "start": {"hydrogen_is": "a hydroxyl", "hydrogen": [{"nearest_O_Å": 0.995, "next_O_Å": 1.64, "between_those_O_Å": 2.63, "nearest_O's_metals": "In at 2.12 Å (6 O), In at 2.21 Å (6 O)", "Bader_charge_e": 0.61}]}, "search": "20 relaxations at neighbouring places, 31 NEBs and 37 saddles", "hops": [{"hop": "the proton moves to another O", "saddles_on_the_way": 1, "H_moves_Å": [0.57], "film's_change": {"furthest_move": "O by 0.65 Å", "move_over_0.5_Å": "1 O, 2 Zn and 1 Sn", "bonds_broken": "1 Sn–O and 2 Zn–O", "bonds_made": "1 Sn–O and 1 Zn–O"}, "saddle": {"its_unstable_mode_moves_most": "O", "hydrogen": [{"nearest_O_Å": 1.028, "next_O_Å": 1.6, "between_those_O_Å": 2.62, "nearest_O's_metals": "In at 2.19 Å (5 O), In at 2.20 Å (5 O), In at 2.21 Å (6 O)", "Bader_charge_e": 0.61}], "moving_O's_metals": "In at 2.05 Å (5 O), In at 2.19 Å (6 O)", "atoms_within_3.5_Å_of_the_moving_O_xyz": "O 0.00 0.00 0.00; H -0.87 -0.10 1.34; In 1.99 -0.22 0.44; In -1.82 -0.93 -0.80; O -1.43 -0.03 2.20; O -1.19 0.37 -2.36; Sn 0.83 1.01 -2.35; O -2.73 1.07 -0.22; O 0.19 2.62 -1.34; O 2.51 0.02 -1.65; O 1.39 -0.75 2.55; Zn 0.29 3.01 0.68; Zn -1.75 2.14 -1.52; O 2.03 -2.42 0.43; O -0.97 -2.64 -1.71; O 2.13 2.53 0.50; O -2.54 -2.15 0.75; Zn 0.66 -3.32 -0.71; In 0.23 0.80 3.38", "imaginary_wavenumber_cm⁻¹": 113}, "end": {"hydrogen_is": "a hydroxyl", "hydrogen": [{"nearest_O_Å": 0.975, "next_O_Å": 2.15, "between_those_O_Å": 3.1, "nearest_O's_metals": "In at 2.21 Å (5 O), In at 2.22 Å (6 O), In at 2.22 Å (5 O)", "Bader_charge_e": 0.58}]}, "end_over_the_start_eV": {"r²SCAN": 0.35, "HSE06": 0.33, "DD-PBE0": 0.33, "HISS": 0.29, "HSE06, relaxed": 0.33}, "barrier_eV": {"r²SCAN": 0.53, "HSE06": 0.51, "DD-PBE0": 0.51, "HISS": 0.48, "HSE06, relaxed": 0.5}, "barrier's_range_across_methods": {"eV": 0.05, "percent_of_their_mean": 11}, "repeats": [{"method": "Exact exchange with RPA correlation in our DFT code, on r²SCAN's orbitals, with a screening cutoff of 200 eV and at the same k-point and structures. The program warns of so coarse a mesh, but in one InGaZnO₄ cell a 2×2×2 one moved a level and two barriers by under 0.01 eV (about 1% of a barrier).", "barrier_eV": 0.53}], "zero-point_change_eV": 0.0, "rates": {"100 °C": {"prefactor_THz": 3.1, "log10_of_the_rate_per_second": {"r²SCAN": 5.3, "HSE06": 5.6, "DD-PBE0": 5.6, "HISS": 6.0, "HSE06, relaxed": 5.7}, "range_in_decades": 0.7, "H's_rate_over_D's": 1.2}, "250 °C": {"prefactor_THz": 2.8, "log10_of_the_rate_per_second": {"r²SCAN": 7.3, "HSE06": 7.5, "DD-PBE0": 7.5, "HISS": 7.8, "HSE06, relaxed": 7.6}, "range_in_decades": 0.5, "H's_rate_over_D's": 1.2}, "400 °C": {"prefactor_THz": 2.6, "log10_of_the_rate_per_second": {"r²SCAN": 8.4, "HSE06": 8.6, "DD-PBE0": 8.6, "HISS": 8.8, "HSE06, relaxed": 8.7}, "range_in_decades": 0.4, "H's_rate_over_D's": 1.1}}}, {"hop": "the proton moves to another O", "saddles_on_the_way": 4, "at_the_highest": "H turns on its O", "H_moves_Å": [4.25], "film's_change": {"furthest_move": "O by 0.79 Å", "move_over_0.5_Å": "1 O, 1 In, 2 Zn and 1 Sn", "bonds_broken": "1 In–O, 1 Sn–O and 3 Zn–O", "bonds_made": "1 Sn–O and 2 Zn–O"}, "saddle": {"its_unstable_mode_moves_most": "H", "hydrogen": [{"nearest_O_Å": 0.975, "next_O_Å": 1.89, "between_those_O_Å": 2.73, "nearest_O's_metals": "Zn at 2.05 Å (5 O), In at 2.30 Å (6 O), In at 2.38 Å (6 O)", "Bader_charge_e": 0.55}], "atoms_within_3.5_Å_of_the_moving_H_xyz": "H 0.00 0.00 0.00; O -0.26 -0.90 0.27; O -0.70 1.72 -0.33; In -1.11 0.80 1.69; In 0.58 -1.17 -1.85; O 0.90 1.50 1.60; O 1.35 1.03 -1.91; Zn 1.23 -1.99 1.16; Sn 1.38 2.32 -0.26; O 2.24 -1.69 -0.75; Zn -0.94 1.68 -2.26; O -0.96 -0.22 -2.96; O -2.06 -0.78 2.62", "imaginary_wavenumber_cm⁻¹": 270}, "end": {"hydrogen_is": "a hydroxyl", "hydrogen": [{"nearest_O_Å": 0.973, "next_O_Å": 2.36, "between_those_O_Å": 3.14, "nearest_O's_metals": "In at 2.23 Å (6 O), In at 2.31 Å (6 O), Zn at 2.32 Å (4 O)", "Bader_charge_e": 0.57}]}, "end_over_the_start_eV": {"r²SCAN": 0.48, "HSE06": 0.48, "DD-PBE0": 0.48, "HISS": 0.49, "HSE06, relaxed": 0.47}, "barrier_eV": {"r²SCAN": 1.0, "HSE06": 0.95, "DD-PBE0": 0.95, "HISS": 0.92, "HSE06, relaxed": 0.94}, "barrier's_range_across_methods": {"eV": 0.08, "percent_of_their_mean": 9}, "zero-point_change_eV": 0.01, "rates": {"100 °C": {"prefactor_THz": 3.5, "log10_of_the_rate_per_second": {"r²SCAN": -1.0, "HSE06": -0.2, "DD-PBE0": -0.2, "HISS": 0.1, "HSE06, relaxed": -0.2}, "range_in_decades": 1.1, "H's_rate_over_D's": 1.2}, "250 °C": {"prefactor_THz": 4.2, "log10_of_the_rate_per_second": {"r²SCAN": 3.0, "HSE06": 3.5, "DD-PBE0": 3.5, "HISS": 3.8, "HSE06, relaxed": 3.5}, "range_in_decades": 0.8, "H's_rate_over_D's": 1.2}, "400 °C": {"prefactor_THz": 4.7, "log10_of_the_rate_per_second": {"r²SCAN": 5.2, "HSE06": 5.6, "DD-PBE0": 5.6, "HISS": 5.8, "HSE06, relaxed": 5.6}, "range_in_decades": 0.6, "H's_rate_over_D's": 1.2}}}, {"hop": "the proton moves to another O", "saddles_on_the_way": 3, "H_moves_Å": [4.14], "film's_change": {"furthest_move": "In by 1.12 Å", "move_over_0.5_Å": "1 In, 1 O, 2 Zn and 1 Sn", "bonds_broken": "2 In–O, 1 Sn–O and 2 Zn–O", "bonds_made": "1 In–O, 1 Sn–O and 2 Zn–O"}, "saddle": {"its_unstable_mode_moves_most": "O", "hydrogen": [{"nearest_O_Å": 0.991, "next_O_Å": 1.78, "between_those_O_Å": 2.72, "nearest_O's_metals": "Zn at 2.03 Å (4 O), In at 2.14 Å (6 O), In at 2.20 Å (5 O)", "Bader_charge_e": 0.59}], "moving_O's_metals": "Zn at 1.96 Å (5 O), Sn at 1.99 Å (5 O), Zn at 2.43 Å (5 O), In at 2.47 Å (6 O)", "atoms_within_3.5_Å_of_the_moving_O_xyz": "O 0.00 0.00 0.00; Zn 0.04 -0.97 -1.70; Sn -0.54 0.48 1.85; Zn -1.84 1.28 -0.94; In 2.29 -0.59 0.72; O 2.16 -0.96 -1.39; O -2.04 1.58 1.14; O 1.38 0.16 2.51; O 0.83 2.65 1.33; O -1.87 -0.43 -2.46; O -1.31 -1.07 2.78; O 1.67 -2.62 1.09; O -0.83 2.79 -1.65; O 3.19 1.17 0.07; O -3.29 -0.89 0.26; O 0.15 -2.94 -1.84", "imaginary_wavenumber_cm⁻¹": 82}, "end": {"hydrogen_is": "a hydroxyl", "hydrogen": [{"nearest_O_Å": 1.004, "next_O_Å": 1.62, "between_those_O_Å": 2.61, "nearest_O's_metals": "Zn at 2.04 Å (4 O), In at 2.10 Å (5 O), In at 2.28 Å (6 O)", "Bader_charge_e": 0.62}]}, "end_over_the_start_eV": {"r²SCAN": 0.46, "HSE06": 0.39, "DD-PBE0": 0.4, "HISS": 0.41, "HSE06, relaxed": 0.39}, "barrier_eV": {"r²SCAN": 1.07, "HSE06": 1.06, "DD-PBE0": 1.06, "HISS": 1.08, "HSE06, relaxed": 1.06}, "barrier's_range_across_methods": {"eV": 0.03, "percent_of_their_mean": 3}, "zero-point_change_eV": 0.01, "other_saddles_that_slow_it": [{"over_r²SCAN's_highest_eV": {"r²SCAN": -0.01, "HSE06": -0.05, "DD-PBE0": -0.05, "HISS": -0.1}, "imaginary_wavenumber_cm⁻¹": 630, "zero-point_change_eV": -0.06, "prefactor_THz": {"100 °C": 4.4, "250 °C": 2.3, "400 °C": 1.6}}], "rates": {"100 °C": {"prefactor_THz": 2.3, "log10_of_the_rate_per_second": {"r²SCAN": -2.2, "HSE06": -2.0, "DD-PBE0": -2.0, "HISS": -2.3, "HSE06, relaxed": -1.9}, "range_in_decades": 0.3, "H's_rate_over_D's": 1.5}, "250 °C": {"prefactor_THz": 2.5, "log10_of_the_rate_per_second": {"r²SCAN": 1.8, "HSE06": 2.1, "DD-PBE0": 2.0, "HISS": 1.9, "HSE06, relaxed": 2.1}, "range_in_decades": 0.3, "H's_rate_over_D's": 1.5}, "400 °C": {"prefactor_THz": 2.6, "log10_of_the_rate_per_second": {"r²SCAN": 4.0, "HSE06": 4.3, "DD-PBE0": 4.2, "HISS": 4.2, "HSE06, relaxed": 4.3}, "range_in_decades": 0.2, "H's_rate_over_D's": 1.5}}, "notes": ["Its rates, and H's over D's (in r²SCAN), count the other saddle given too, while the barrier and the prefactor beside them are those of r²SCAN's highest alone. A height over it is from single points at both saddles, as the search left them, with spin tested only at a narrow gap. Relaxed HSE06 takes HSE06's."]}]}, {"charge": "−1", "start": {"hydrogen_is": "H on metal", "hydrogen": [{"nearest_O_Å": 2.399, "its_metals": "Zn at 1.62 Å (4 O), In at 1.84 Å (4 O)", "Bader_charge_e": -0.41}]}, "search": "42 relaxations at neighbouring places, 21 NEBs and 25 saddles", "ionising": "It can give electrons to the conduction band, as it becomes a hydroxyl. In r²SCAN the lowest such way found has its top 1.05 eV over the start. That is only an upper bound, and has no rate, since the band lies well over its true edge at this k-point.", "hops": [{"hop": "from H on metal to a hydroxyl", "saddles_on_the_way": 1, "H_moves_Å": [1.51], "film's_change": {"furthest_move": "Zn by 0.95 Å", "move_over_0.5_Å": "1 Zn", "bonds_broken": "2 Zn–O", "bonds_made": "1 Zn–O"}, "saddle": {"its_unstable_mode_moves_most": "H", "hydrogen": [{"nearest_O_Å": 1.425, "next_O_Å": 2.71, "between_those_O_Å": 3.05, "nearest_O's_metals": "Zn at 2.02 Å (4 O), In at 2.04 Å (5 O), In at 2.13 Å (6 O)", "its_metals": "Zn at 1.72 Å (3 O), In at 2.11 Å (4 O)", "Bader_charge_e": -0.08}], "atoms_within_3.5_Å_of_the_moving_H_xyz": "H 0.00 0.00 0.00; O 1.13 0.71 -0.51; Zn -1.17 -0.67 -1.06; In -0.93 -0.18 1.89; O -0.27 1.89 1.93; In 0.53 2.68 0.01; In 2.76 -0.34 0.16; O -0.08 -0.48 -2.86; Zn 1.30 0.84 -2.52; O -1.30 2.52 -0.93; O 2.02 -1.95 -1.43; O -2.40 -1.66 1.40; O -1.47 -2.63 -1.61; O 2.60 0.50 2.17; O 0.32 -1.29 3.19; O -2.74 -0.02 -2.10; O 0.33 -3.25 1.23", "imaginary_wavenumber_cm⁻¹": 1151}, "end": {"hydrogen_is": "a hydroxyl", "hydrogen": [{"nearest_O_Å": 0.992, "next_O_Å": 2.62, "between_those_O_Å": 2.89, "nearest_O's_metals": "Zn at 2.09 Å (4 O), In at 2.10 Å (5 O), In at 2.20 Å (6 O)", "Bader_charge_e": 0.48}], "trapped_electrons": {"of_the_highest_filled_level": "Zn with 3 O has 16% (and gains 0.52 e), In with 4 O has 14% (and gains 0.50 e)", "closest_of_those_metals": "Zn–In at 2.83 Å, against 3.13 in the perfect film"}}, "end_over_the_start_eV": {"r²SCAN": 0.11, "HSE06": 0.1, "DD-PBE0": 0.11, "HISS": 0.32, "HSE06, relaxed": 0.1}, "barrier_eV": {"r²SCAN": 0.66, "HSE06": 0.71, "DD-PBE0": 0.72, "HISS": 0.91, "HSE06, relaxed": 0.71}, "barrier's_range_across_methods": {"eV": 0.26, "percent_of_their_mean": 35}, "repeats": [{"method": "Exact exchange with RPA correlation in our DFT code, on r²SCAN's orbitals, with a screening cutoff of 200 eV and at the same k-point and structures. The program warns of so coarse a mesh, but in one InGaZnO₄ cell a 2×2×2 one moved a level and two barriers by under 0.01 eV (about 1% of a barrier).", "barrier_eV": 0.85}], "zero-point_change_eV": -0.09, "rates": {"100 °C": {"prefactor_THz": 420.0, "log10_of_the_rate_per_second": {"HSE06": 5.0, "DD-PBE0": 4.8, "HISS": 2.3, "HSE06, relaxed": 5.0}, "range_in_decades": 2.7, "H's_rate_over_D's": 3.4}, "250 °C": {"prefactor_THz": 150.0, "log10_of_the_rate_per_second": {"HSE06": 7.3, "DD-PBE0": 7.2, "HISS": 5.4, "HSE06, relaxed": 7.3}, "range_in_decades": 2.0, "H's_rate_over_D's": 2.2}, "400 °C": {"prefactor_THz": 100.0, "log10_of_the_rate_per_second": {"HSE06": 8.7, "DD-PBE0": 8.6, "HISS": 7.2, "HSE06, relaxed": 8.7}, "range_in_decades": 1.5, "H's_rate_over_D's": 1.8}}, "notes": ["At the saddle, in r²SCAN, the highest filled level lies over the conduction edge or within 0.3 eV of it, so in a larger cell the band may take its electrons.", "At the end, in r²SCAN, the highest filled level lies over the conduction edge or within 0.3 eV of it, so in a larger cell the band may take its electrons."]}, {"hop": "H moves among the metals", "saddles_on_the_way": 1, "H_moves_Å": [1.8], "film's_change": {"furthest_move": "O by 1.31 Å", "move_over_0.5_Å": "6 O and 5 Zn", "bonds_broken": "4 In–O and 6 Zn–O", "bonds_made": "1 In–O, 1 Sn–O and 4 Zn–O"}, "saddle": {"its_unstable_mode_moves_most": "H", "hydrogen": [{"nearest_O_Å": 2.27, "its_metals": "Zn at 1.64 Å (4 O), In at 2.04 Å (4 O), Zn at 2.05 Å (4 O)", "Bader_charge_e": -0.41}], "atoms_within_3.5_Å_of_the_moving_H_xyz": "H 0.00 0.00 0.00; Zn -0.15 0.90 -1.36; In -0.06 1.27 1.60; Zn -0.91 -1.74 0.60; O -1.81 0.00 1.38; O 1.23 1.96 -0.27; O 0.97 -1.95 1.04; O -0.85 -1.15 -2.15; O 2.60 -0.40 -1.68; In 2.50 -1.93 -0.28; O 1.01 0.18 3.01; O -1.93 1.56 -2.07; In 3.16 1.19 -0.10; O 0.66 1.12 -3.18", "imaginary_wavenumber_cm⁻¹": 31}, "end": {"hydrogen_is": "H on metal", "hydrogen": [{"nearest_O_Å": 2.378, "its_metals": "Zn at 1.62 Å (3 O), Zn at 1.77 Å (4 O)", "Bader_charge_e": -0.43}]}, "end_over_the_start_eV": {"r²SCAN": 0.52, "HSE06": 0.36, "DD-PBE0": 0.36, "HISS": 0.12, "HSE06, relaxed": 0.34}, "barrier_eV": {"r²SCAN": 0.73, "HSE06": 0.65, "DD-PBE0": 0.66, "HISS": 0.66}, "barrier's_range_across_methods": {"eV": 0.08, "percent_of_their_mean": 12}, "zero-point_change_eV": 0.01, "rates": {"100 °C": {"prefactor_THz": 3.1, "log10_of_the_rate_per_second": {"r²SCAN": 2.6, "HSE06": 3.7, "DD-PBE0": 3.6, "HISS": 3.6}, "range_in_decades": 1.1, "H's_rate_over_D's": 1.1}, "250 °C": {"prefactor_THz": 3.2, "log10_of_the_rate_per_second": {"r²SCAN": 5.4, "HSE06": 6.2, "DD-PBE0": 6.2, "HISS": 6.1}, "range_in_decades": 0.8, "H's_rate_over_D's": 1.1}, "400 °C": {"prefactor_THz": 3.2, "log10_of_the_rate_per_second": {"r²SCAN": 7.0, "HSE06": 7.6, "DD-PBE0": 7.6, "HISS": 7.6}, "range_in_decades": 0.6, "H's_rate_over_D's": 1.0}}, "notes": ["At the saddle, a run in relaxed HSE06 failed."]}]}], "note_on_the_runs": "A run of rough relaxations has up to four, with the time of all and the steps of the longest.", "run_times": ["rough r²SCAN relaxations of a search, in our DFT code, 17 runs (146 atoms): 138 to 1,293 s each on 4 vCPUs (AMD EPYC, Intel Xeon).", "rough r²SCAN bands, with their saddles and descents, in our DFT code, 52 runs (146 atoms): 150 to 6,476 s each on 4 vCPUs (AMD EPYC, Intel Xeon).", "r²SCAN saddle search and single point, in our DFT code, 6 runs (146 atoms): 519 to 679 s each on 8 vCPUs (Intel Xeon).", "single points in HSE06, DD-PBE0, HISS, with the search for lower states, in our DFT code, 10 runs (146 atoms): 37 to 96 s each on one H100.", "HSE06 saddle search and single point, in our DFT code, 4 runs (146 atoms): 26 to 31 s each on one H100.", "r²SCAN relaxation and single point, in our DFT code, 5 runs (146 atoms): 409 to 635 s each on 8 vCPUs (Intel Xeon).", "HSE06 relaxation and single point, in our DFT code, 5 runs (146 atoms): 21 to 24 s each on one H100.", "the whole cell's rough r²SCAN force constants, by finite differences, in our DFT code, 9 runs (146 atoms): 142 to 162 s each on one H100.", "single point with r²SCAN, then the RPA, in our DFT code, 4 runs (146 atoms): 67 to 74 s each on one H100.", "single points in r²SCAN, HSE06, DD-PBE0, HISS, with the search for lower states, in our DFT code, 4 runs (146 atoms): 36 to 55 s each on one H100."]}